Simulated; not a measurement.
{"formula": "Y5Si3", "space_group": "P6_3/mcm", "property": "a calculation that gave no result", "of": {"calculation": "a search for hops in a learned potential", "settings": {"ion": "Y", "by": "vacancy"}}, "method": {"name": "a search for hops in a learned potential, for the crystal as relaxed in r²SCAN", "program": "UPET 0.3.1, and the DFT code"}, "caution": "The crystal's structure or ground state is in some doubt; see the notes after the results.", "structure": {"cell": {"a": 8.455, "c": 6.399}, "sites": [["Y", "4d", "1/3", "2/3", 0], ["Y", "6g", 0.2436, 0, 0.25], ["Si", "6g", 0.6062, 0, 0.25]], "relaxed_in": "r²SCAN", "starting_structure": "a calculated one from the Materials Project"}, "ground_state": {"method": "r²SCAN", "program": "dft", "energy_above_hull_meV_per_atom": 0, "magnetic_order": "none"}, "notes_on_the_results": {"notes": ["No barrier is given for Y by vacancies in all three directions, since the lowest path that was found between Y's own sites needs a hop of 3.64 Å, while Si's lie 2.91 Å from them, so that a cycle of jumps through those, which isn't tried, may be lower. So DFT had no sound path to calculate. The search ran in the learned potential PET-MAD, in a supercell of 48 atoms that repeats every 10.6 Å, with the crystal's lattice held. The vacancy and its saddles were then relaxed again in a cell of 192 atoms (18.1 Å), whose energies are given. The vacancy is lowest at Y1. It is 0.60 eV higher at Y2. Energies are counted from the vacancy's lowest form. The vacancy's lowest hops are one from Y1 to Y1, of 3.20 Å along c, with its saddle at 1.29 eV; one from Y1 to Y2, of 3.64 Å, at 1.53 eV; one from Y2 to Y2, of 3.57 Å along ⟨1 −1 0⟩, at 2.00 eV. Of 6 candidate hops, 3 were followed to a saddle. As the potential relaxes them, without DFT, the hops that it followed to a saddle cross the crystal in all three directions at 1.53 eV, which fails a check and may be far off. That figure doesn't count as a value. Every barrier, place, length and energy here, but the perfect crystal's, comes from structures that the learned potential relaxed and DFT didn't. In the supercell the potential has 1.33 eV for the saddle that limits its own easiest path, and on the same structures, with no atom moved, a second potential, PET-OMat, has 1.26 eV.", "The remaining notes are on the crystal's structure and ground state.", "Learned potentials relaxed some other structures of this formula and put them higher, and DFT didn't calculate them, so one may still be lower."]}, "run_times": {"this_calculation": ["The learned potential PET-MAD, relaxations and nudged elastic bands for a vacancy's hops (47 atoms, at least 3 paths, minima and saddles relaxed again with 191 atoms): 94 s on 16 vCPUs (AMD EPYC)."]}}